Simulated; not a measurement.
{"formula": "Li4GeS4", "space_group": "Pnma", "property": "the band gap in LAK, TASK, mTASK or HLE17, semilocal stand-ins for a hybrid", "method": {"name": "a meta-GGA made for gaps, starting from the crystal as relaxed in r²SCAN", "program": "VASP 6.6.1", "settings": {"functional": "HLE17"}, "run_in": "HLE17", "in_general": "Each meta-GGA is self-consistent on the ground state's structure and magnetic order, without spin–orbit coupling. Against measured gaps, our mean signed errors for s–p semiconductors and for insulators over 4.5 eV were: TASK +0.1 and −0.5 eV, mTASK +0.4 and +0.5, LAK −0.2 and −2.4, HLE17 −0.3 and −1.7, and r²SCAN −0.6 and −2.5. All were low for oxides with empty d shells, and TASK averaged −0.7 in oxides and fluorides. VASP gives the levels, and our own scripts find the band edges. Any check in GPAW calls Libxc through a wrapper of our own for LAK and HLE17, and makes some of its PAW files afresh.", "caveats": ["HLE17's authors scaled its exchange and correlation empirically, partly to match semiconductors' measured band gaps, and this crystal may have been among those used."]}, "structure": {"cell": {"a": 14.056, "b": 7.744, "c": 6.172}, "sites": [["Li", "4a", 0, 0, 0], ["Li", "4c", 0.0874, 0.25, 0.3724], ["Li", "8d", 0.1778, 0.5012, 0.8135], ["Ge", "4c", 0.4112, 0.25, 0.851], ["S", "4c", 0.0621, 0.25, 0.7684], ["S", "4c", 0.414, 0.25, 0.2091], ["S", "8d", 0.1563, 0.5141, 0.2186]], "relaxed_in": "r²SCAN", "starting_structure": "a measured one from the Crystallography Open Database"}, "values": {"band_gap_in_HLE17_in_eV": 3.16, "excess_of_the_least_direct_gap_over_the_band_gap_in_HLE17_in_eV": 0.07}, "notes_on_the_results": {"notes": ["Band gap in HLE17, by VASP, on the structure that r²SCAN gave: 3.16 eV, indirect, from Γ to a point near k = (0, 0, 0.33). The least direct gap is 3.23 eV, at a point near k = (0, 0, 0.37). Here k is in the reciprocal axes of the conventional cell.", "Band gap in r²SCAN itself, by our DFT code in the ground state: 2.97 eV, indirect, from Γ to a point near k = (0, 0, 0.33)."]}, "run_times": {"this_calculation": ["VASP, HLE17 ground state and band-edge search (36 atoms, 18 k-points): 22 min on 16 vCPUs (AMD EPYC)."]}}